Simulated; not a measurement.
{"formula": "TlSbS2", "space_group": "P-1", "property": "relaxed structure and ground state", "method": {"name": "LDA", "program": "dft", "in_general": "The crystal is relaxed with density functional theory in a plane-wave PAW code, using LDA, the local density approximation, with spin. DFT starts from a learned potential's guess (PET-MAD or PET-OMat) where that lies near the starting structure, and from the starting structure too where the guess goes far. A few collinear magnetic orders are tried wherever a moment survives, and the relaxation keeps the starting symmetry unless such an order lowers it. All this is at 0 K, for perfectly ordered crystals, without zero-point energy, spin–orbit coupling, a Hubbard U or long-range dispersion forces.", "caveats": ["Spin–orbit coupling, which is left out, may narrow or close this gap. In our tests on 202 insulators with thallium, pooled over methods from PBE and r²SCAN to hybrids and G₀W₀, it took 0.15 eV off the gap in the median, and up to 1.0.", "Its PAW files were made for PBE, and in tests two programs' LDA formation energies typically differed by 0.01 eV per atom, and by 0.02 in oxides."]}, "values": {"volume_Å3_per_atom": 24.47, "density_g_per_cm3": 6.62, "formation_energy_eV_per_atom": -0.332, "band_gap_eV": 0.75, "least_direct_gap_eV": 0.75, "magnetic_order": "none"}, "structure": {"cell": {"a": 5.937, "b": 6.178, "c": 11.528, "alpha": 103.04, "beta": 96.06, "gamma": 105.14}, "sites": [["Tl", "2i", 0.0634, 0.3021, 0.1656], ["Tl", "2i", 0.3996, 0.7169, 0.581], ["Sb", "2i", 0.1077, 0.2302, 0.6591], ["Sb", "2i", 0.4458, 0.78, 0.09], ["S", "2i", 0.0831, 0.1857, 0.4063], ["S", "2i", 0.1365, 0.2304, 0.8875], ["S", "2i", 0.4796, 0.7996, 0.8583], ["S", "2i", 0.4733, 0.7766, 0.3269]], "relaxed_in": "LDA", "starting_structure": "a measured one from the Crystallography Open Database", "before_relaxation": {"space_group": "P-1", "cell": {"a": 6.123, "b": 6.293, "c": 11.838, "alpha": 101.34, "beta": 98.39, "gamma": 103.21}, "sites": [["Tl", "2i", 0.0616, 0.3084, 0.1619], ["Tl", "2i", 0.3944, 0.7154, 0.582], ["Sb", "2i", 0.0961, 0.2163, 0.6583], ["Sb", "2i", 0.4641, 0.7844, 0.093], ["S", "2i", 0.088, 0.18, 0.4044], ["S", "2i", 0.132, 0.221, 0.8806], ["S", "2i", 0.485, 0.811, 0.8603], ["S", "2i", 0.499, 0.778, 0.3231]]}}, "measured": ["Measured at an unlisted temperature: a = 6.123 Å, b = 6.293 Å, c = 11.838 Å, α = 101.34°, β = 98.39° and γ = 103.21° (Rey et al., Acta Crystallographica C, 1983; COD 9007704). The relaxed volume is 8.2% smaller. In the measured cell, the relaxed fractional coordinates put every atom within 0.17 Å of its measured place."], "notes_on_the_results": {"notes": ["Relaxed TlSbS₂: space group P-1, 16 atoms in the primitive cell, 24.47 Å³ per atom, 6.62 g/cm³", "Neighbours: Tl1 has 7 S at 2.97 to 3.54 Å and 2 Sb at 3.57 and 3.58 Å. Tl2 has 6 S at 2.93 to 3.37 Å, 1 Sb at 3.42 Å and 1 Tl at 3.46 Å [1 more S at 3.67 Å]. Sb1 has 4 S at 2.42 to 2.85 Å and 2 Tl at 3.42 and 3.58 Å [SbS₄, with angles of 83 to 174°]. Sb2 has 4 S at 2.44 to 2.73 Å and 1 Tl at 3.57 Å [SbS₄, all to one side, with angles of 86 to 173°]. S1 has 2 Sb at 2.42 and 2.85 Å and 4 Tl at 2.95 to 3.37 Å. S2 and S4 have 2 Sb at 2.49 to 2.72 Å and 3 Tl at 2.93 to 3.54 Å. S3 has 2 Sb at 2.44 and 2.73 Å and 3 Tl (1 at 2.97 and 2 at 3.09 Å). The shortest Sb–Sb distance is 3.73 Å.", "DFT ends in this structure both from the starting structure and from a learned potential's guess.", "Formation energy: −0.332 eV per atom, from hcp Tl (space group P6_3/mmc), rhombohedral Sb (space group R-3m) and orthorhombic S₈ (space group Fddd).", "Magnetism: no moments survive from a start with parallel spins.", "Band gap (LDA): 0.75 eV, direct, at a point near k = (−0.46, 0.05, 0.12). Spin–orbit coupling, which is left out, may narrow or close this gap. In our tests on 202 insulators with thallium, pooled over methods from PBE and r²SCAN to hybrids and G₀W₀, it took 0.15 eV off the gap in the median, and up to 1.0. Here k is in the reciprocal axes of the conventional cell."]}, "run_times": {"this_calculation": ["LDA single point, 2 runs (16 atoms, 24 k-points, spin-polarised): 72 to 79 s each on 4 vCPUs (Intel Xeon).", "LDA relaxation, 4 runs (16 atoms): from 5 s (18 k-points, 7 steps) to 42 s (64 k-points, 9 steps) on 16 vCPUs, summing to 65 s.", "LDA single point with band energies, 4 runs (16 atoms, 72 k-points): from 8 s (bands at 15 k-points) to 12 s (bands at 49 k-points) on 16 vCPUs, summing to 43 s.", "Together these used 39 vCPU-minutes."]}}